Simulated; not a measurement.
{"material": "amorphous Si₅₉C₃₀H₁₁ at 2.535 g/cm³", "family": "covalent amorphous films", "design": {"base": "Si", "second": "H", "second_percent": 11, "third": "C", "third_percent": 30, "fourth": null, "fourth_percent": 0, "packing": 105}, "nominal_atomic_percent": {"C": 30.0, "H": 11.0, "Si": 59.0}, "method": "One cell of this glass, which learned potentials quenched from the melt and DFT then relaxed. One cell's values scatter about the glass's. Springs hindered gas molecules from forming while it was hot, and where there is Si they also hinder any O from bonding to C or H. The density is an input. So fast a quench leaves far more dangling bonds than a real film has, and the composition may really crystallise or unmix. VASP then calculated the cells in r²SCAN+rVV10 at one k-point, without spin. A cell counts as relaxed if no force is over 0.15 eV/Å. A learned potential proposes how the ions follow a strain or a field, and directions in which it slides are pinned. That can leave one cell's modulus a fifth too high. The moduli are Voigt's averages, an upper bound. Neighbours are counted within 0.4 Å of the sum of their covalent radii but not across four-membered rings, and their means are over the atoms other than hydrogen. The mean bond length averages each kind of bond's median, and leaves out bonds to hydrogen. The formation energy is from the elements' crystals and molecules, whose runs had their own cutoff and k-meshes, with no correction. The electrons' responses are plain r²SCAN's. The spectrum is of independent electrons on a finer mesh, with the empty bands raised by HSE06's shift. The index is at 633 nm, from ε∞ in a finite field, with that spectrum's dispersion. A defect's absorption can pull a cell's index below √ε∞.", "check_against_measurements": {"summary": "Against measurements on deposited films, at their measured densities, this method's mean error, and its root-mean-square error in a change, were: Young's modulus 15% high and 31% (9 cases, and 4 with no value); index 31% high and 76% (10 cases, and 7 with no value); dielectric constant κ 4% low and 23% (13 cases, and 1 with no value). Over amorphous materials of all sorts, they were 1% high and 2% for 50 bond lengths, and 1% high and 13% for 53 coordination numbers. The index did no better than predicting no change. No formation energy or thermal conductivity was compared.", "properties": {"Young's modulus": {"bar": "missed, with an error in a change of 31%, against a bar of 22% and 143% for predicting no change", "least_change_taken_as_resolved": "37%"}, "dielectric constant κ": {"bar": "missed, with an error in a change of 23%, against a bar of 15% and 40% for predicting no change", "least_change_taken_as_resolved": "27%"}, "mean bond length": {"bar": "missed, with an error in a change of 2.7% among films, against a bar of 2% and 22% for predicting no change", "least_change_taken_as_resolved": "4%"}, "mean coordination number": {"bar": "missed, with an error in a change of 13% (15% among films), against a bar of 10% and 69% for predicting no change", "least_change_taken_as_resolved": "17%"}}, "failed": {"refractive index": "an error in a change of 76%, against a bar of 3.5% and 18% for predicting no change"}}, "atoms_in_the_cell": {"C": 33, "H": 12, "Si": 64}, "density_g_per_cm3": 2.535, "youngs_modulus_gpa": 170.321, "mean_coordination": 3.928, "mean_bond_length_angstrom": 2.064, "formation_energy_ev_per_atom": 0.204, "pressure_gpa": -1.207, "bulk_modulus_gpa": 96.761, "shear_modulus_gpa": 70.577, "failures": [], "structure_from_the_learned_potential": {"cubic_cell_side_angstrom": 11.305, "positions_angstrom": {"C": [[10.204, 6.316, 0.275], [1.439, 5.986, 10.893], [10.323, 7.471, 5.713], [6.827, 2.644, 3.949], [10.328, 11.022, 8.354], [8.7, 4.235, 2.053], [0.017, 10.135, 7.791], [9.472, 9.9, 0.654], [0.761, 11.171, 1.572], [0.122, 5.703, 3.708], [9.519, 5.116, 7.735], [1.981, 7.994, 4.629], [8.776, 9.033, 10.865], [8.441, 5.188, 4.88], [2.166, 9.522, 4.219], [9.035, 7.451, 2.963], [10.034, 1.694, 3.429], [10.28, 2.671, 6.519], [8.175, 0.408, 5.591], [0.197, 9.78, 6.404], [10.07, 7.91, 8.72], [10.803, 0.422, 9.737], [7.415, 0.147, 2.445], [1.317, 4.543, 7.857], [11.003, 3.445, 9.905], [0.282, 3.614, 1.518], [1.502, 7.502, 7.869], [7.578, 6.945, 7.255], [9.114, 1.879, 0.579], [0.736, 9.067, 10.588], [0.553, 8.262, 2.02], [1.165, 0.97, 4.549], [10.099, 10.212, 3.681]], "H": [[8.113, 6.638, 9.8], [0.51, 0.786, 9.506], [1.52, 4.897, 6.841], [4.544, 8.586, 4.782], [0.974, 2.844, 1.15], [1.446, 0.674, 1.305], [5.321, 6.374, 9.131], [4.691, 7.441, 10.741], [2.517, 1.271, 7.777], [3.762, 3.127, 6.77], [1.941, 3.658, 8.019], [0.682, 2.945, 9.967]], "Si": [[0.443, 8.665, 8.829], [10.04, 8.933, 2.322], [8.775, 0.354, 3.784], [5.726, 5.433, 2.578], [9.512, 6.92, 7.285], [5.941, 9.637, 9.435], [4.657, 3.71, 10.427], [11.286, 0.308, 3.21], [4.62, 0.542, 5.474], [2.614, 6.015, 1.158], [11.097, 10.546, 11.291], [4.192, 5.467, 8.783], [6.383, 1.783, 2.413], [3.138, 0.051, 7.181], [4.747, 1.403, 9.826], [7.076, 6.432, 5.468], [0.764, 4.106, 3.338], [9.358, 7.333, 10.306], [7.747, 5.348, 8.368], [9.828, 2.016, 10.196], [7.188, 8.754, 7.691], [10.001, 9.322, 5.353], [8.865, 6.087, 1.585], [3.099, 3.884, 3.732], [6.733, 1.675, 5.456], [4.0, 10.029, 4.101], [3.75, 9.738, 8.749], [0.002, 4.778, 11.288], [11.181, 2.39, 4.796], [7.805, 9.85, 5.744], [1.871, 5.974, 8.988], [6.84, 3.207, 7.278], [6.592, 9.751, 2.211], [3.805, 7.913, 0.529], [1.755, 9.684, 2.3], [10.882, 3.923, 8.07], [7.69, 3.147, 0.836], [1.54, 10.737, 5.536], [9.876, 6.354, 4.29], [4.269, 9.832, 1.769], [9.946, 2.828, 1.972], [7.986, 1.819, 8.762], [2.551, 9.567, 10.725], [6.961, 8.724, 0.061], [9.032, 9.505, 8.96], [3.971, 1.766, 2.034], [3.654, 0.269, 0.22], [8.319, 0.183, 0.789], [1.272, 6.924, 3.116], [7.569, 4.222, 3.515], [4.85, 5.507, 4.849], [9.332, 1.018, 7.078], [3.353, 7.724, 7.676], [6.823, 0.38, 10.141], [0.457, 7.491, 0.313], [6.787, 4.613, 10.523], [4.757, 4.227, 6.874], [3.624, 7.401, 5.378], [6.745, 6.466, 0.702], [4.077, 4.165, 1.453], [8.889, 4.054, 6.301], [2.941, 1.595, 4.181], [0.776, 7.919, 6.134], [7.476, 8.217, 3.84]]}}, "structure_relaxed_by_dft": {"cubic_cell_side_angstrom": 11.305, "positions_angstrom": {"C": [[10.217, 6.309, 0.251], [1.468, 5.992, 10.906], [10.325, 7.493, 5.668], [6.812, 2.667, 3.918], [10.294, 11.04, 8.321], [8.707, 4.243, 2.024], [11.275, 10.117, 7.777], [9.472, 9.903, 0.655], [0.725, 11.205, 1.562], [0.13, 5.673, 3.726], [9.548, 5.145, 7.717], [2.009, 7.974, 4.621], [8.809, 9.05, 10.825], [8.432, 5.193, 4.866], [2.16, 9.512, 4.225], [9.028, 7.439, 2.945], [10.012, 1.71, 3.424], [10.255, 2.684, 6.528], [8.144, 0.404, 5.578], [0.172, 9.766, 6.416], [10.083, 7.928, 8.67], [10.797, 0.419, 9.707], [7.414, 0.166, 2.424], [1.358, 4.525, 7.869], [11.005, 3.451, 9.888], [0.299, 3.607, 1.505], [1.51, 7.488, 7.863], [7.587, 6.97, 7.237], [9.12, 1.878, 0.564], [0.707, 9.048, 10.592], [0.523, 8.265, 2.038], [1.137, 0.956, 4.565], [10.083, 10.224, 3.676]], "H": [[8.152, 6.621, 9.758], [0.508, 0.781, 9.471], [1.618, 4.868, 6.856], [4.628, 8.564, 4.845], [0.964, 2.815, 1.121], [1.432, 0.701, 1.319], [5.341, 6.428, 9.159], [4.698, 7.405, 10.831], [2.374, 1.216, 7.828], [3.783, 3.089, 6.899], [1.971, 3.636, 8.084], [0.683, 2.943, 9.967]], "Si": [[0.454, 8.655, 8.836], [10.037, 8.931, 2.318], [8.76, 0.372, 3.766], [5.744, 5.539, 2.566], [9.527, 6.943, 7.233], [5.939, 9.636, 9.429], [4.624, 3.699, 10.44], [11.26, 0.324, 3.202], [4.597, 0.523, 5.523], [2.626, 6.021, 1.192], [11.09, 10.555, 11.289], [4.228, 5.497, 8.79], [6.371, 1.796, 2.386], [3.096, 0.042, 7.219], [4.68, 1.377, 9.823], [7.052, 6.426, 5.457], [0.773, 4.075, 3.341], [9.404, 7.341, 10.277], [7.817, 5.424, 8.409], [9.817, 2.024, 10.172], [7.179, 8.778, 7.671], [9.978, 9.34, 5.338], [8.851, 6.092, 1.55], [3.117, 3.849, 3.75], [6.714, 1.683, 5.413], [4.007, 10.0, 4.166], [3.729, 9.719, 8.807], [0.019, 4.774, 11.28], [11.156, 2.391, 4.8], [7.787, 9.833, 5.702], [1.872, 5.972, 9.001], [6.838, 3.185, 7.248], [6.641, 9.746, 2.169], [3.8, 7.946, 0.598], [1.739, 9.691, 2.27], [10.899, 3.924, 8.045], [7.696, 3.139, 0.812], [1.535, 10.723, 5.539], [9.878, 6.341, 4.27], [4.394, 9.814, 1.857], [9.949, 2.834, 1.955], [7.954, 1.818, 8.753], [2.523, 9.55, 10.808], [6.998, 8.729, 0.032], [9.031, 9.51, 8.928], [3.949, 1.775, 2.06], [3.694, 0.21, 0.297], [8.327, 0.185, 0.782], [1.255, 6.92, 3.126], [7.554, 4.259, 3.482], [4.861, 5.495, 4.865], [9.304, 1.023, 7.063], [3.365, 7.733, 7.676], [6.808, 0.388, 10.155], [0.458, 7.487, 0.334], [6.782, 4.605, 10.492], [4.758, 4.218, 6.897], [3.647, 7.394, 5.378], [6.755, 6.479, 0.633], [4.113, 4.206, 1.47], [8.864, 4.073, 6.307], [2.922, 1.59, 4.213], [0.778, 7.894, 6.12], [7.459, 8.193, 3.802]]}}, "run_times": ["melt and quenches on learned NEPs in LAMMPS, and an anneal on PET-MAD-S 1.6, 6 runs (107 to 110 atoms): 2,957 to 3,975 s each on 4 vCPUs (Intel Xeon).", "r²SCAN+rVV10 relaxation in VASP, 6 runs (107 to 110 atoms): 504 to 1,067 s each on 16 vCPUs (AMD EPYC, Intel Xeon).", "r²SCAN response to a field in VASP, 4 runs (107 to 110 atoms): 986 to 2,064 s each on 16 vCPUs (AMD EPYC, Intel Xeon).", "r²SCAN+rVV10 force constants in VASP, 4 runs (107 to 110 atoms): 543 to 792 s each on 16 vCPUs (AMD EPYC).", "r²SCAN+rVV10 elastic constants in VASP, 6 runs (107 to 110 atoms): 811 to 1,276 s each on 16 vCPUs (AMD EPYC, Intel Xeon).", "HSE06 levels in VASP, 4 runs (107 to 110 atoms): 85 to 126 s each on 16 vCPUs (AMD EPYC, Intel Xeon).", "r²SCAN optical spectrum in VASP, 4 runs (107 to 110 atoms): 450 to 503 s each on 16 vCPUs (AMD EPYC)."]}